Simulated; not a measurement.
{"formula": "Tb5Sb3", "space_group": "P6_3/mcm", "property": "plasma frequency and Fermi velocity", "method": {"name": "r²SCAN+rVV10", "program": "Our DFT code and BoltzTraP2 26.3.1", "known_error": "In our tests on 28 metals, its plasma frequencies missed the measured ones by 13% in the median and were mostly too high, most of all in the magnets Fe and FeSn, at 1.7 and 2.6 times the measured."}, "notes": ["BoltzTraP2 interpolated the bands from 1785 irreducible k-points. The sums over the Fermi surface are at 300 K, without spin–orbit coupling. The plasma frequency is Drude's, unscreened. All electrons are taken to have one mean free path λ, which isn't calculated. Correlations that make electrons heavier are left out.", "These are the figures of the magnetic order that is given, and can change much with that order.", "The remaining notes are on the crystal's structure and ground state.", "Tb is calculated as trivalent, with its 4f electrons held in the core, so their moment and levels are left out. Its PAW file is pslibrary's, regenerated with an added f projector that was set by agreement with VASP.", "The ground state's values with spin–orbit coupling are our DFT code's without it, plus the changes that VASP finds in r²SCAN, since our DFT code can't add it with our PAW files that hold 4f electrons in the core."], "caution": "The crystal's structure or ground state is in some doubt; see the notes after the results.", "structure": {"cell": {"a": 8.967, "c": 6.272}, "sites": [["Tb", "4d", "1/3", "2/3", 0], ["Tb", "6g", 0.2483, 0, 0.25], ["Sb", "6g", 0.6128, 0, 0.25]], "relaxed_in": "r²SCAN+rVV10", "starting_structure": "a calculated one from the Materials Project"}, "values": {"plasma_frequency_eV": 2.53, "rms_fermi_velocity_1e5_m_per_s": 3.12, "resistivity_times_mean_free_path_1e-16_ohm_m2": 26.3, "lowest_plasma_frequency_eV": 2.14, "highest_plasma_frequency_eV": 3.18, "resistivity_times_mean_free_path_along_best_axis_1e-16_ohm_m2": 18.0, "resistivity_times_mean_free_path_along_worst_axis_1e-16_ohm_m2": 34.1}, "ground_state": {"method": "r²SCAN+rVV10", "program": "our DFT code", "energy_above_hull_meV_per_atom": 0, "magnetic_order_without_4f_moments": "antiferromagnetic", "kind_of_order_is_decided_in_this_method": false}, "notes_on_the_results": {"notes": ["The plasma frequency is 2.14 eV in the ab plane and 3.18 along c, with a root mean square of 2.53. On their own k-mesh, these sums have 0.69 states per eV and atom at the Fermi level.", "The resistivity times λ is 34.1 × 10⁻¹⁶ Ω m² in the ab plane and 18.0 along c, with a harmonic mean of 26.3.", "The remaining notes are on the crystal's structure and ground state.", "Learned potentials relaxed some other structures of this formula and put them higher, and DFT didn't calculate them, so one may still be lower.", "The magnetic order is undecided, since the lowest states are too close to rank with confidence. DFT often gives a metal weak moments, outside its 4f shells, that the real one lacks, so this one's may not be real."]}, "run_times": {"this_property": ["Our DFT code, r²SCAN+rVV10 single point with band energies, 13 runs (16 atoms, 288 k-points, spin-polarised): from 83 s (bands at 30 k-points) to 5.8 min (bands at 595 k-points) on 16 vCPUs (AMD EPYC), summing to 46 min.", "BoltzTraP2, band interpolation and Boltzmann transport, 6 runs (16 atoms, 14 bands): from 5 s (30 irreducible k-points) to 54 s (1,785 irreducible k-points) on 4 vCPUs (AMD EPYC), summing to 92 s.", "Together these used 12 vCPU-hours."]}}